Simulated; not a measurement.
{"material": "Ta₂C on GaN(000-1)", "family": "contacts to nitride semiconductors", "design": {"semiconductor": "GaN", "face": "(000-1)", "contact": "Ta2C"}, "name": "Ta₂C on GaN(000-1)", "semiconductor": "GaN", "semiconductor_face": "(000-1)", "contact": "Ta2C", "contact_structure": "relaxed from COD 8101059", "contact_space_group": "P-3m1", "spin": "none, so any magnetic order is left out", "terminating_element": null, "segregated_element": null, "method": "Periodic cells of alternating semiconductor and contact, each with two interfaces and its own orientation of the contact, which takes the strain. The learned potential PET-MAD chose each cell's endings and arrangement. Our DFT code then relaxed all but the semiconductor's middle in r²SCAN (PAW, 480 eV). A barrier joins r²SCAN's Fermi level to the bulk's HSE06 band edges through the electrostatic potential in that middle, with spin–orbit coupling in the valence edge. It is the named face's, and the interface energy is the mean of that face's and the opposite one's. The interface energy is against the bulk semiconductor and the strained contact, whose strain energy is the learned potential's, at the chemical potentials given, which are in the middle of any range that is left free, and against the pure element for any added atoms. That with no reservoir has each cell at the potentials that favour it least, of those that the two crystals allow. A relaxation has settled once its forces are under 0.12 eV/Å and the next step promises under 0.03 eV, or once they are under 0.35 eV/Å and two steps have gained under 0.03 eV.", "check_against_measurements": {"summary": "This method failed its comparison with measurements on such contacts. Against published electron barriers of 13 contacts on GaN and AlN, it was 1.16 eV off (root mean square), though studies of n-type and p-type layers differ by more than that among themselves. Within one study, the difference between two contacts was 1.00 eV off, which is worse than the 0.42 eV of predicting none. AlGaN₂, BN, most compounds and interface energies are unchecked. That comparison came before the search was made to favour stoichiometric faces, and a rerun of most of its cases was still worse than predicting none. The calculated gaps of GaN and AlN are 3.15 and 5.61 eV, against a measured 3.43 (Liu et al., MRS Proceedings) and 6.02 (Physical Review B 82, 075208, 2010). So these values are this method's, and aren't known to be a real contact's.", "properties": {}}, "notes": ["on this polar face the barrier is rough, as the potential's slope in the semiconductor's middle is followed in a straight line to the face", "every interface is clean and at 0 K; the search lets the outer 3 to 4 Å of each crystal mix, which for a reactive metal can take up most or all of the contact, as that may be only 11 Å thick", "the search is short and can miss the lowest arrangement, and the barriers have no image lowering or band bending", "the k-mesh is shifted to leave out the zone's centre, so states at a band's very edge aren't sampled; a negative barrier means that the Fermi level lies in the band, and its size is rough", "VASP supplied the band edges' small steps from the k-mesh to the true extrema, and the spin–orbit shift", "in choosing the cells, any more or less N than a stoichiometric face has was priced at whichever end of the semiconductor's range of chemical potentials favours it least", "the search could add or remove outer atoms, so the element that meets the contact needn't be the one that usually ends this face"], "caution": "Some of these results are doubtful; see the notes after them.", "electron_barrier_eV": 0.83, "hole_barrier_eV": 2.33, "hse06_band_gap_eV": 3.15, "interface_energy_J_per_m2": -0.15, "interface_energy_with_no_reservoir_J_per_m2": 0.45, "values_are": "means over the cells", "cells_without_a_result": 0, "barrier_standard_error_eV": 0.27, "barrier_standard_error_is": "from the 0.27 eV by which such a contact's cells usually scatter", "chemical_potentials_against_the_elements_eV": {"Ga": -0.65, "N": -0.65, "Ta": -0.55, "C": -1.1}, "cells": [{"contact_face": "(0001)", "contact_strains_percent": [2.5, 2.5], "area_angstrom2": 26.4, "formula": "C9Ga24N27Ta18", "electron_barrier_eV": 0.83, "hole_barrier_eV": 2.33, "interface_energy_J_per_m2": -0.15, "rough_electron_barrier_at_the_opposite_face_eV": 1.38, "k_mesh": [6, 6, 1], "largest_force_eV_per_angstrom": 0.086, "relaxation_settled": true, "thickest_mixed_layer_angstrom": 0.0, "contact_atoms": 27, "contact_atoms_over_3.6_angstrom_from_the_semiconductors": 15, "structure_from_the_learned_potential": {"lattice_angstrom": [[4.783, 2.761, 0.0], [-4.783, 2.761, 0.0], [0.006, 0.011, 36.076]], "species": ["Ta", "Ta", "Ta", "C", "C", "C", "Ta", "Ta", "Ta", "N", "N", "N", "Ga", "Ga", "Ga", "N", "N", "N", "Ga", "Ga", "Ga", "N", "N", "N", "Ga", "Ga", "Ga", "N", "N", "N", "Ga", "Ga", "Ga", "N", "N", "N", "Ga", "Ga", "Ga", "N", "N", "N", "Ga", "Ga", "Ga", "N", "N", "N", "Ga", "Ga", "Ga", "N", "N", "N", "Ga", "Ga", "Ga", "N", "N", "N", "Ta", "Ta", "Ta", "C", "C", "C", "Ta", "Ta", "Ta", "Ta", "Ta", "Ta", "C", "C", "C", "Ta", "Ta", "Ta"], "cartesian_positions_angstrom": [[1.594, 0.918, -13.609], [3.189, 3.68, -13.609], [0.0, 3.68, -13.609], [3.189, 1.839, -12.411], [1.595, 4.6, -12.411], [0.001, 1.839, -12.411], [-1.592, 2.759, -11.123], [1.597, 2.759, -11.122], [0.002, -0.002, -11.121], [-3.187, 3.676, -10.025], [3.19, 3.676, -10.025], [0.002, 3.676, -10.025], [1.594, 0.917, -8.084], [0.0, 3.678, -8.084], [-1.594, 0.917, -8.084], [1.594, 2.758, -7.464], [-1.595, 2.758, -7.465], [-0.0, -0.004, -7.465], [-1.594, 2.761, -5.505], [0.0, -0.0, -5.505], [1.595, 2.76, -5.505], [-3.188, 3.68, -4.877], [3.188, 3.681, -4.877], [0.0, 3.681, -4.877], [-3.188, 3.682, -2.917], [3.188, 3.682, -2.917], [0.0, 3.682, -2.917], [-1.594, 2.761, -2.277], [0.0, 0.0, -2.277], [1.594, 2.761, -2.277], [-1.594, 2.761, -0.32], [0.0, 0.0, -0.32], [1.594, 2.761, -0.32], [-3.188, 3.682, 0.32], [3.188, 3.682, 0.32], [0.0, 3.682, 0.32], [-3.188, 3.682, 2.277], [3.188, 3.682, 2.277], [0.0, 3.682, 2.277], [-1.594, 2.761, 2.917], [0.0, 0.0, 2.917], [1.594, 2.761, 2.917], [-1.593, 2.764, 4.86], [0.001, 0.002, 4.86], [1.596, 2.764, 4.86], [-3.188, 3.684, 5.512], [3.19, 3.684, 5.512], [0.0, 3.683, 5.512], [3.189, 3.686, 7.45], [0.001, 3.686, 7.45], [-3.187, 3.685, 7.45], [-1.593, 2.764, 8.106], [0.0, 0.004, 8.106], [1.594, 2.764, 8.106], [0.003, 0.005, 10.042], [-1.591, 2.766, 10.042], [1.597, 2.766, 10.042], [-1.592, 0.925, 10.693], [0.002, 3.686, 10.693], [-3.186, 3.686, 10.693], [-1.59, 0.926, 12.769], [0.004, 3.688, 12.769], [1.598, 0.926, 12.769], [3.191, 1.847, 13.941], [-3.186, 1.848, 13.941], [0.003, 1.847, 13.941], [0.004, 0.004, 15.187], [-1.591, 2.765, 15.187], [1.598, 2.765, 15.187], [0.006, 3.692, 17.617], [1.6, 0.931, 17.617], [-1.588, 0.931, 17.617], [-3.183, 1.851, 18.833], [3.194, 1.851, 18.833], [0.005, 1.851, 18.833], [1.6, 2.769, 20.055], [-1.589, 2.769, 20.055], [0.006, 0.008, 20.055]]}, "structure_relaxed_in_r2scan": {"lattice_angstrom": [[4.783, 2.761, 0.0], [-4.783, 2.761, 0.0], [0.003, 0.023, 36.151]], "species": ["Ta", "Ta", "Ta", "C", "C", "C", "Ta", "Ta", "Ta", "N", "N", "N", "Ga", "Ga", "Ga", "N", "N", "N", "Ga", "Ga", "Ga", "N", "N", "N", "Ga", "Ga", "Ga", "N", "N", "N", "Ga", "Ga", "Ga", "N", "N", "N", "Ga", "Ga", "Ga", "N", "N", "N", "Ga", "Ga", "Ga", "N", "N", "N", "Ga", "Ga", "Ga", "N", "N", "N", "Ga", "Ga", "Ga", "N", "N", "N", "Ta", "Ta", "Ta", "C", "C", "C", "Ta", "Ta", "Ta", "Ta", "Ta", "Ta", "C", "C", "C", "Ta", "Ta", "Ta"], "cartesian_positions_angstrom": [[1.594, 0.92, -13.611], [3.188, 3.682, -13.611], [-0.0, 3.682, -13.611], [3.188, 1.837, -12.405], [1.594, 4.598, -12.405], [-0.0, 1.837, -12.405], [-1.594, 2.747, -11.14], [1.594, 2.747, -11.14], [-0.0, -0.014, -11.14], [-3.188, 3.68, -10.028], [3.188, 3.68, -10.028], [-0.0, 3.68, -10.028], [1.594, 0.92, -8.099], [-0.0, 3.682, -8.099], [-1.594, 0.92, -8.099], [1.594, 2.761, -7.456], [-1.594, 2.761, -7.456], [-0.0, -0.0, -7.456], [-1.594, 2.761, -5.51], [-0.0, 0.0, -5.51], [1.594, 2.761, -5.51], [-3.188, 3.682, -4.865], [3.188, 3.682, -4.865], [0.0, 3.682, -4.865], [-3.188, 3.682, -2.917], [3.188, 3.682, -2.917], [0.0, 3.682, -2.917], [-1.594, 2.761, -2.277], [0.0, 0.0, -2.277], [1.594, 2.761, -2.277], [-1.594, 2.761, -0.32], [0.0, 0.0, -0.32], [1.594, 2.761, -0.32], [-3.188, 3.682, 0.32], [3.188, 3.682, 0.32], [0.0, 3.682, 0.32], [-3.188, 3.682, 2.277], [3.188, 3.682, 2.277], [0.0, 3.682, 2.277], [-1.594, 2.761, 2.917], [0.0, 0.0, 2.917], [1.594, 2.761, 2.917], [-1.593, 2.762, 4.868], [0.001, 0.001, 4.868], [1.595, 2.762, 4.868], [-3.188, 3.683, 5.505], [3.189, 3.683, 5.505], [0.001, 3.683, 5.505], [3.19, 3.684, 7.457], [0.001, 3.684, 7.457], [-3.187, 3.684, 7.457], [-1.593, 2.764, 8.092], [0.002, 0.002, 8.092], [1.596, 2.764, 8.092], [0.002, 0.003, 10.052], [-1.592, 2.764, 10.052], [1.596, 2.764, 10.052], [-1.592, 0.923, 10.666], [0.002, 3.684, 10.666], [-3.186, 3.684, 10.666], [-1.592, 0.922, 12.761], [0.003, 3.684, 12.761], [1.597, 0.922, 12.761], [3.191, 1.843, 14.001], [-3.186, 1.843, 14.001], [0.003, 1.843, 14.001], [0.003, 0.001, 15.212], [-1.591, 2.763, 15.212], [1.597, 2.763, 15.212], [0.003, 3.694, 17.667], [1.597, 0.932, 17.667], [-1.591, 0.932, 17.667], [-3.185, 1.85, 18.884], [3.192, 1.85, 18.884], [0.003, 1.85, 18.884], [1.597, 2.766, 20.107], [-1.591, 2.766, 20.107], [0.003, 0.005, 20.107]]}}], "notes_on_the_results": {"notes": ["in cell 1 the two interfaces together hold much more N than the semiconductor's formula gives, as the search could add and remove atoms; a real contact with less N to draw on could have another barrier", "a negative interface energy may mean that the two crystals gain by reacting, or may come from where a free chemical potential was put in its range. The barrier is that of the arrangements found, and another search could give a different one", "the search could add or remove atoms at the chemical potentials given, as if from a reservoir, and the interface energy includes what that gained; had the two crystals been their only source, with pure elements left over, the same cells would give 0.45 J/m², or less if those elements reacted in turn"]}, "run_times": ["structure search with the learned potential PET-MAD, 2 runs (78 to 179 atoms): 262 to 865 s each on 16 vCPUs (AMD EPYC, Intel Xeon).", "r²SCAN relaxation in our DFT code (78 atoms): 125 s on 16 vCPUs (AMD EPYC).", "r²SCAN single point in our DFT code (78 atoms): 214 s on 16 vCPUs (AMD EPYC)."]}